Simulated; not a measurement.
{"formula": "LiMnTiO4", "space_group": "C2/c", "property": "magnetocrystalline anisotropy and orbital moments", "method": {"name": "r²SCAN with spin–orbit coupling, in the projected form, by second variation, without the spins' canting", "program": "dft", "known_error": "Our tests hardly cover such a crystal, and so don't give its error. r²SCAN has no unique form for spins that can tilt. On 60 random magnets with small cells, in the DFT code but with older PAW data and coarser k-meshes, the spin–orbit part in its multicollinear form, which we trust less, differed from the projected form's by a median of 21%, and had the other sign for 6."}, "notes": ["None of the insulators with first-row d³ or high-spin d⁵ ions that we set against measurement had a measured anisotropy over 0.3 meV per magnetic atom. Where the calculated one was larger, PBE and r²SCAN have differed by as much as a factor of two or three.", "An element's sites are numbered as they come in the structure.", "The remaining notes are on the crystal's structure and ground state.", "In our tests on oxides, the gap in r²SCAN with a U missed measured ones by 0.5 eV on average, and was about as often too wide as too narrow.", "r²SCAN+U can choose the wrong magnetic order, or give one to a crystal that really has none.", "With a U, an order of the d orbitals can distort a crystal far more than it really does."], "caution": "Some of these results are doubtful; see the notes after them.", "values": {"anisotropy_constant_MJ_per_m3": 1.15, "anisotropy_energy_meV_per_magnetic_atom": 0.53, "easy_axis": "[0.49 0 1]", "hard_axis": "[1 0 0.02]", "direction_is_clear_of_the_known_error": null, "orbital_moments_μB": {"spins along [0.49 0 1]": {"Mn": -0.019}, "spins along b": {"Mn": -0.004}}}, "structure": {"cell": {"a": 8.198, "b": 8.232, "c": 5.969, "beta": 132.54}, "sites": [["Li", "4e", 0, 0.3744, 0.25], ["Mn", "4c", 0.25, 0.25, 0], ["Ti", "4a", 0, 0, 0], ["O", "8f", 0.0186, 0.2338, 0.002], ["O", "8f", 0.2189, 0.0113, 0.9567]], "relaxed_in": "r²SCAN+U (U = 1.7 eV on Mn and 1.4 eV on Ti)", "starting_structure": "a calculated one from the Materials Project"}, "ground_state": {"method": "r²SCAN+U", "program": "dft", "energy_above_hull_meV_per_atom": 27, "magnetic_order": "antiferromagnetic"}, "notes_on_the_results": {"notes": ["These values belong to the calculated collinear order, which may well not be the real one, and another order would have others. With no atom moved, an order that alternates from cell to cell lies 1.4 meV per Mn lower than the order that the search found.", "In the calculated order, spins are opposed in all of the Mn–Mn pairs at 3.03 Å. The real crystal's pattern can be another.", "These values may be far off, even in sign, since it is an insulator whose Mn has 4 of one spin's d orbitals, and none of the other's, over 80% full.", "Spin–orbit coupling is added to the collinear state by second variation. In r²SCAN the spin moments within atomic spheres are Mn ±3.23, O1 ±0.04 μB. This calculation leaves out the U, so its moments and gap differ from the ground state's. Without spin–orbit coupling, and on a rough k-mesh, the gap is about 1.0 eV.", "The easiest direction comes out as [0.49 0 1]. Spins along b cost 0.53 meV per magnetic atom more, and along [1 0 0.02], the hardest, 0.69. The barrier between the first two is K = 1.15 MJ/m³.", "In meV per magnetic atom, the energy along b less that along [0.49 0 1] is made of +0.57 from spin–orbit coupling in second variation and −0.03 from the dipolar fields between the atoms (without a sample's shape). Half the change in each element's spin–orbit energy is Li +0.00, Mn +0.59, Ti −0.01, O −0.02. That splits what two elements cause together equally between them, and would add up to the first part if second order were exact.", "Orbital moments are means over a site's atoms, projected on orthogonalised (Löwdin) atomic orbitals, in second variation, and positive where parallel to the atom's spin.", "The dipolar part is summed over the spin density of the run without spin–orbit coupling. It leaves out each atom's field on itself, taking an atom to be all the points that lie nearest to it. With touching spheres as the atoms, it would be −0.02 meV per magnetic atom, in place of −0.03.", "In its projected form, r²SCAN sees the spin density only along the direction that is being tested, so a tilt of the spins away from that direction has no exchange field. Symmetry lets the spins cant when they lie along some of these directions. The projected form leaves out the energy of that canting, which can exceed the whole anisotropy, and reverse its sign. Second variation in the multicollinear form, which includes canting but can also give an ion a false anisotropy, above all one of spin ½, would make the whole energy along b less that along [0.49 0 1] +0.58 meV per magnetic atom, in place of +0.53.", "The finest k-mesh has 600 points, with a smearing of 0.05 eV. The directions are compared by their free energies at that smearing. The PAW data and the cutoff, of 594 eV, are the defaults of the DFT code.", "The anisotropy is for 0 K, and includes the dipolar energy. We haven't tested the orbital moments against measurements. The anisotropy belongs to the distorted crystal, and can be quite different in space group Imma, with which the relaxation began.", "The remaining notes are on the crystal's structure and ground state.", "The crystal's relaxation began in space group Imma with 14 atoms in the primitive cell, and didn't keep that symmetry.", "Against the structure on which the magnetic orders were first compared, the lowest one's relaxation strains the crystal by up to 4.2% and shifts atoms by up to 0.11 Å."]}, "run_times": {"this_property": ["r²SCAN single point, 2 runs (28 atoms, spin-polarised): 21 s (32 k-points) and 45 s (75 k-points) on 8 vCPUs (Intel Xeon).", "NumPy and SciPy, dipolar sum over the spin density: 10 s on 8 vCPUs (Intel Xeon).", "r²SCAN single point with force-theorem magnetic anisotropy, continued from the converged state, 2 runs (28 atoms, 75 k-points, 600-point k-mesh for the non-self-consistent bands, spin-polarised): 14 to 26 min each on 8 vCPUs (Intel Xeon).", "Together these used 5.5 vCPU-hours."]}}